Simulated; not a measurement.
{"formula": "NiC6N2H4Br2", "space_group": "Pmc2_1", "property": "surface energy and band edges", "of": {"face": "(0 1 1)", "terminations": ["H, with H at 0.33 Å, Br at 0.88 Å, C at 1.00 Å, C at 1.18 Å, H at 1.28 Å and H at 2.01 Å beneath it as cut", "Br, with Ni at 0.97 Å and Br at 2.02 Å beneath it as cut"]}, "method": {"name": "r²SCAN+rVV10 on a slab", "program": "dft"}, "notes": ["The cut isn't flat, but goes round some atoms.", "The cut breaks 1.6 Ni–N (2.06 Å) bonds per nm², for the two new faces together.", "The slab's two sides differ, so its energy and stress are their means, and any pair of numbers is in the order of the terminations.", "The slab is bare and stoichiometric. A learned potential (PET-OMat) chose its cut.", "The remaining notes are on the crystal's structure and ground state.", "Without a U, the gap in r²SCAN+rVV10 of a compound with moments on an open d shell can be several times too narrow.", "r²SCAN+rVV10 can choose the wrong magnetic order, or give one to a crystal that really has none."], "caution": "Some of these results are doubtful; see the notes after them.", "values": {"mean_surface_energy_J_per_m2": null, "ionisation_energy_eV": null, "electron_affinity_eV": null}, "structure": {"cell": {"a": 3.682, "b": 7.131, "c": 15.83}, "sites": [["Ni", "2a", 0, 0.101, 0], ["C", "2a", 0, 0.1426, 0.3364], ["C", "2a", 0, 0.1591, 0.1841], ["C", "2a", 0, 0.2517, 0.2617], ["C", "2a", 0, 0.4394, 0.1123], ["C", "2a", 0, 0.448, 0.2637], ["C", "2a", 0, 0.459, 0.6872], ["N", "2a", 0, 0.0492, 0.3958], ["N", "2a", 0, 0.2512, 0.1108], ["H", "2a", 0, 0.0078, 0.1807], ["H", "2a", 0, 0.3077, 0.684], ["H", "2a", 0, 0.4772, 0.8233], ["H", "2a", 0, 0.4906, 0.5517], ["Br", "2b", 0.5, 0.1172, 0.5569], ["Br", "2b", 0.5, 0.311, 0.9386]], "relaxed_in": "r²SCAN+rVV10", "starting_structure": "a measured one from the Crystallography Open Database", "slab": {"atoms": 90, "thickness_A": 19.5, "surface_cell": {"a": 3.68, "b": 17.36, "gamma": 90.0}}}, "ground_state": {"method": "r²SCAN+rVV10", "program": "dft", "energy_above_hull_meV_per_atom": 246, "magnetic_order": "ferromagnetic", "kind_of_order_is_decided_in_this_method": false}, "notes_on_the_results": {"notes": ["As cut, the slab has an electric field inside, from a polar cut or from charge that passes between its sides, and it wasn't relaxed. Another termination of this face needn't have one. Such a field tilts a slab's levels, and makes its energy depend on its thickness. So its figures are unreliable, and none is given as a value.", "The remaining notes are on the crystal's structure and ground state.", "The magnetic order is undecided, since the lowest states are too close to rank with confidence."], "on_the_method": {"known_error": "None applies, since it gives no value."}}, "run_times": {"this_property": ["The learned potential PET-OMat, first guess at the structure, which DFT may not use (30 atoms): 10 s on 4 vCPUs (Intel Xeon).", "The learned potential PET-OMat, screening and relaxations of candidate slabs, 5 runs: from 4.0 min (at most 96 atoms, 1 face) to 11 min (at most 200 atoms, 5 faces) on 16 vCPUs (AMD EPYC), summing to 33 min.", "r²SCAN+rVV10 relaxation in a fixed cell, 4 runs (spin-polarised, cell with vacuum): from 1.8 min (60 atoms, 10 k-points, 8 steps) to 7.7 min (150 atoms, 6 k-points, 12 steps) on 16 vCPUs (Intel Xeon), summing to 17 min.", "r²SCAN+rVV10 single point, 14 runs (spin-polarised): from 18 s (30 atoms, 42 k-points) to 6.4 min (150 atoms, 6 k-points, cell with vacuum) on 16 vCPUs (Intel Xeon), summing to 27 min.", "r²SCAN+rVV10 single point with band energies, 3 runs (spin-polarised): from 17 s (30 atoms, 24 k-points, bands at 1 k-point) to 5.9 min (150 atoms, 6 k-points, bands at 14 k-points, cell with vacuum) on 16 vCPUs (Intel Xeon), summing to 8.9 min.", "HSE06 single point with band energies (30 atoms, 24 k-points, bands at 4 k-points, spin-polarised): 2.1 min on 16 vCPUs (AMD EPYC).", "HSE06 single point, 2 runs (spin-polarised, cell with vacuum): 4.1 min (60 atoms, 4 k-points) and 5.2 min (90 atoms, 2 k-points) on 16 vCPUs (Intel Xeon).", "Together these used 26 vCPU-hours.", "These runs were for 6 cuts of its faces together."]}}